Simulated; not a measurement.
{"formula": "MgSiAsP", "space_group": "Cc", "property": "dielectric response", "method": {"name": "r²SCAN perturbation theory, at 0 K", "program": "dft", "known_error": "In our tests against measurements, in r²SCAN, electronic permittivities of main-group and closed-shell compounds were typically 4% too high (65 crystals), and static ones under 20 were 4% off (85, mostly measured at room temperature)."}, "notes": ["The indices and the reflectance, at normal incidence, hold well below the gap and above the vibrations, and the polarisability is by Clausius and Mossotti's relation. A single permittivity is a mean over directions, and the single index and the reflectance follow from the mean electronic permittivity. The principal indices are listed lowest first, and the birefringence is their spread.", "Tensors have x along a and y in the plane of a and b, and a Born tensor is that of the atom at its site's listed position, with a row for each direction of the field.", "The listed frequencies are harmonic, at Γ and transverse, with each degenerate set given once. Stability away from Γ wasn't calculated.", "The static permittivity is for a cell that keeps its shape, so it leaves out any part from a piezoelectric strain.", "The remaining notes are on the crystal's structure and ground state.", "The gap in r²SCAN is typically 20 to 30% too narrow, by our tests."], "values": {"static_permittivity": 10.5, "electronic_permittivity": 8.22, "ionic_permittivity": 2.28, "refractive_index": 2.87, "principal_refractive_indices": [2.844, 2.849, 2.908], "birefringence": 0.064, "reflectance_below_the_gap": 0.233, "electronic_polarisability_Å3_per_formula_unit": 14.9, "static_permittivity_tensor": [[10.4, 0, 0], [0, 10.4, 0], [0, 0, 10.7]], "electronic_permittivity_tensor": [[8.09, 0, 0.02], [0, 8.12, 0], [0.02, 0, 8.46]], "born_charges_e": [{"site": "Mg", "mean": 1.96, "tensor": [[2.11, -0.2, -0.02], [0.19, 2.1, -0.01], [-0.01, -0.03, 1.67]]}, {"site": "Si", "mean": 2.21, "tensor": [[2.15, -0.52, -0.02], [0.51, 2.14, 0.01], [0.05, 0, 2.35]]}, {"site": "As", "mean": -1.92, "tensor": [[-1.98, 0.08, -0.09], [0.11, -1.96, 0.03], [-0.06, -0.06, -1.83]]}, {"site": "P", "mean": -2.25, "tensor": [[-2.28, -0.1, 0.12], [-0.09, -2.28, 0.17], [0.02, 0.13, -2.19]]}], "infrared_active_frequencies_cm-1": [100, 103, 149, 151, 170, 174, 224, 248, 272, 280, 294, 307, 320, 337, 337, 377, 393, 431, 440, 455, 470], "permittivity_that_each_adds": [0.0, 0.0, 0.01, 0.0, 0.0, 0.0, 0.03, 0.07, 0.33, 0.14, 0.03, 0.18, 0.15, 0.18, 0.04, 0.32, 0.02, 0.14, 0.05, 0.28, 0.3], "other_optical_frequencies_cm-1": [], "highest_polar_longitudinal_frequency_cm-1": 498}, "structure": {"cell": {"a": 8.232, "b": 8.231, "c": 6.595, "beta": 127.79}, "sites": [["Mg", "4a", 0, 0.1316, 0], ["Si", "4a", 0.0119, 0.3803, 0.4997], ["As", "4a", 0.152, 0.1431, 0.7497], ["P", "4a", 0.1127, 0.3967, 0.2502]], "relaxed_in": "r²SCAN", "starting_structure": "a calculated one from the Open Quantum Materials Database"}, "ground_state": {"method": "r²SCAN", "program": "dft", "energy_above_hull_meV_per_atom": 2, "magnetic_order": "none"}, "notes_on_the_results": {"notes": ["Of the 2.28 that the ions add to the mean permittivity, 0.33 comes from the vibration at 272 cm⁻¹ (kinetic energy 69% Mg and 28% As), 0.32 from that at 377 cm⁻¹ (73% Si and 23% As) and 0.30 from that at 470 cm⁻¹ (50% P and 50% Si). The polar vibrations' mean frequency, weighted by what each adds and taken over inverse squares, is 341 cm⁻¹. That leaves out those under 248 cm⁻¹, which together add only 0.05.", "The lowest optical vibration's kinetic energy is 63% As, 22% Mg and 11% P, and the highest one's 50% P and 50% Si."]}, "run_times": {"this_property": ["r²SCAN DFPT Γ-point phonons, permittivity and Born charges with their ground state (8 atoms, 80 k-points, 96-point k-mesh for the field's response in a reduced basis): 4.0 min on 16 vCPUs (Intel Xeon)."]}}